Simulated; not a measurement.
{"formula": "NbMo5", "space_group": "Cmmm", "property": "relaxed structure and formation energy", "method": {"name": "r²SCAN", "program": "dft", "known_error": "On alloys and other crystals with few anions or none in our tests, it missed measured formation enthalpies by 0.05 eV per atom and volumes by 1.5% on average. Its competing phases and elements may have used any of our builds. Put on one zero, their energies agreed within 0.13 meV per atom in nine of ten, but about one magnetic run in fifty ended in another state."}, "notes": ["A learned potential took the relaxation's first steps, and DFT finished it. No distortion of lower symmetry was looked for, except any that an order of spins or orbitals brings, so the crystal may be unstable against one.", "The hull is built from a list of measured and predicted phases of these elements, in the same method. Most of those were relaxed by a learned potential and then loosely by DFT, which in a few left the potential's cell as it was.", "In our tests the cohesive energies of 22 transition metals missed by 0.4 eV per atom on average, and a compound carries its elements' errors in proportion.", "The states at the Fermi level are averaged over about 0.1 eV.", "A label such as Mo1 counts that element's sites, in the structure's order.", "The formation energy is relative to bcc Nb and bcc Mo.", "Our list of phases has no other structure of this formula, so none was compared."], "structure": {"cell": {"a": 4.487, "b": 9.526, "c": 4.487}, "sites": [["Nb", "2a", 0, 0, 0], ["Mo", "2c", 0.5, 0, 0.5], ["Mo", "4i", 0, 0.3313, 0], ["Mo", "4j", 0, 0.1682, 0.5]], "relaxed_in": "r²SCAN", "before_relaxation": {"source": "a calculated one from the Alexandria database", "space_group": "Cmmm", "cell": {"a": 4.501, "b": 9.556, "c": 4.514}, "sites": [["Nb", "2a", 0, 0, 0], ["Mo", "2c", 0.5, 0, 0.5], ["Mo", "4i", 0, 0.3315, 0], ["Mo", "4j", 0, 0.168, 0.5]]}}, "values": {"formation_energy_eV_per_atom": -0.061, "energy_above_hull_meV_per_atom": 0, "cohesive_energy_eV_per_atom": 5.83, "band_gap_eV": 0.0, "states_at_fermi_level_per_eV_per_atom": 0.49, "unenhanced_sommerfeld_coefficient_mJ_per_K2_per_mol_of_atoms": 1.14, "density_g_per_cm3": 9.92, "volume_Å3_per_atom": 15.98, "magnetic_order": "none", "dimensions_of_bonding": 3, "is_polar": false, "nearest_neighbours_Å": {"Mo–Mo": 2.73, "Nb–Mo": 2.76}, "neighbours": {"Nb": "14 Mo (8 at 2.76, 2 at 3.16 and 4 at 3.17 Å)", "Mo1": "10 Mo (8 at 2.76 and 2 at 3.16 Å) and 4 Nb at 3.17 Å", "Mo2": "11 Mo (6 at 2.73 to 2.76 and 5 at 3.17 to 3.21 Å) and 3 Nb (2 at 2.76 and 1 at 3.16 Å)", "Mo3": "12 Mo (6 at 2.73 to 2.76 and 6 at 3.16 to 3.20 Å) and 2 Nb at 2.76 Å"}, "lowest_mixture_of_other_formulas": [{"formula": "NbMo7", "space_group": "P4/mmm", "share_of_atoms": 0.667, "formation_energy_eV_per_atom": -0.048, "structure_is_from": "OQMD"}, {"formula": "NbMo3", "space_group": "Fm-3m", "share_of_atoms": 0.333, "formation_energy_eV_per_atom": -0.089, "structure_is_from": "OQMD"}], "energy_above_that_mixture_meV_per_atom": 0}, "notes_on_the_results": {"notes": ["The relaxed crystal is itself among the listed phases, one from Alexandria.", "No lower state came from starting with parallel spins."]}, "run_times": {"relaxation_and_ground_state": ["The learned potential PET-MAD, first guess at the structure, which DFT may not use (6 atoms): 10 s on 4 vCPUs (Intel Xeon).", "r²SCAN single point, 5 runs (6 atoms): from 7 s (96 k-points, spin-polarised) to 14 s (320 k-points, spin-polarised, light settings) on 4 vCPUs (AMD EPYC), summing to 50 s.", "r²SCAN relaxation (6 atoms, 420 k-points, 6 steps): 13 s on 4 vCPUs (AMD EPYC).", "r²SCAN relaxation (6 atoms, 972 k-points, 5 steps): 10 s on 16 vCPUs (AMD EPYC).", "r²SCAN single point with band energies (6 atoms, 480 k-points, bands at 382 k-points): 9 s on 16 vCPUs (AMD EPYC).", "Together these used 9.9 vCPU-minutes."]}}